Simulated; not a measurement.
{"formula": "Sr0.25La0.75Al4", "space_group": "I4/mmm", "property": "random alloy", "of": {"alloy": "Sr1-xLaxAl4", "x": 0.75}, "method": {"name": "r²SCAN on a special quasirandom cell of 80 atoms, at 0 K and without the entropy of mixing", "program": "The DFT code, and icet 4.0 for the arrangement", "known_error": "We have no test on such alloys, and in our tests on eight alloys of two metals, the mixing energy missed the measured or fitted one by 17 meV per atom on average, and by 48 in Cu–Au."}, "notes": ["In our tests two codes' mixing energies differed by up to 1.3 meV per atom, which here would be 0.03 eV in the interaction parameter.", "Neither end member was found to have moments, and the cell was calculated without spin.", "The cell holds only 4 Sr atoms, so it is a rough stand-in for a random alloy.", "The distances are means over each shared site's 16 nearest atoms.", "The formation energy is relative to double hcp La, fcc Sr (ferromagnetic in r²SCAN, unlike the real metal; the moments lower that metal by about 8 meV per Sr atom) and fcc Al."], "structure": {"cell": {"a": 4.385, "c": 11.15}, "sites": [[{"Sr": 0.25, "La": 0.75}, "2a", 0, 0, 0], ["Al", "4d", 0, 0.5, 0.25], ["Al", "4e", 0, 0, 0.3845]], "relaxed_in": "r²SCAN", "starting_structure": "one between the relaxed SrAl4 and LaAl4, both begun in the structure of SrAl4, which is a calculated one from the Materials Project"}, "values": {"mixing_energy_meV_per_atom": 3.9, "interaction_parameter_eV_per_shared_site": 0.104, "formation_energy_eV_per_atom": -0.348, "density_g_per_cm3": 3.63, "volume_Å3_per_atom": 21.44, "volume_above_vegards_law_percent": -0.2, "mean_nearest_neighbour_distances_Å": {"Sr–Al": 3.47, "La–Al": 3.45}}, "ground_state": {"method": "r²SCAN", "program": "dft", "energy_above_hull_meV_per_atom": 7}, "notes_on_the_results": {"notes": ["Among measured and predicted phases the hull is of La3Al11 (Immm), SrAl4 (I4/mmm) and Al, and lies 3 meV per atom below the end members in this structure, from which the mixing energy is taken.", "The mixing energy takes the end members on the cell's own k-points, and would be 4.9 meV per atom with them on their usual meshes. In our tests on small cells of metals, the k-points left errors of up to 4 meV per atom in the mixing energy.", "The structure is the supercell's average, in SrAl4's symmetry, and the atoms lie up to 0.06 Å from its sites. A learned potential took the relaxation's first steps, and DFT finished it."]}, "run_times": {"this_property": ["The learned potential PET-MAD, first guess at the structure, which DFT may not use, 2 runs (5 atoms): 9 to 10 s each on 4 vCPUs.", "r²SCAN single point, 4 runs (5 atoms): from 4 s (864 k-points) to 11 s (75 k-points, spin-polarised) on 4 vCPUs, summing to 26 s.", "r²SCAN relaxation, 2 runs (5 atoms): 6 s (200 k-points, 6 steps) and 7 s (400 k-points, 4 steps) on 4 vCPUs.", "r²SCAN single point with band energies, 3 runs (5 atoms, 400 k-points): from 6 s (bands at 60 k-points) to 9 s (bands at 184 k-points) on 4 vCPUs, summing to 23 s.", "r²SCAN single point with band energies (5 atoms, 400 k-points, bands at 558 k-points): 6 s on 16 vCPUs (AMD EPYC).", "r²SCAN single point, 9 runs: from 5 s (5 atoms, 288 k-points, light settings) to 12 s (10 atoms, 144 k-points, spin-polarised, light settings) on 4 vCPUs (AMD EPYC), summing to 75 s.", "r²SCAN single point, 2 runs: 6 s (10 atoms, 144 k-points, spin-polarised, light settings) and 2.0 min (80 atoms, 4×4×4 k-mesh) on 16 vCPUs (AMD EPYC).", "r²SCAN relaxation, 2 runs (5 atoms): 10 s (400 k-points, 7 steps) and 12 s (864 k-points, 5 steps) on 4 vCPUs (AMD EPYC).", "r²SCAN relaxation (80 atoms, 3×3×3 k-mesh, 4 steps): 95 s on 16 vCPUs (AMD EPYC).", "r²SCAN single point with band energies (5 atoms, 400 k-points, bands at 184 k-points): 9 s on 4 vCPUs (AMD EPYC).", "The learned potential PET-MAD, relaxations of the shaken end members, with the choice of their supercell (80 atoms): 30 s on 4 vCPUs (AMD EPYC).", "icet and the learned potential PET-MAD, search for a special quasirandom structure, and its relaxation to start DFT from (80 atoms): 29 s on 4 vCPUs (AMD EPYC).", "Together these used 77 vCPU-minutes.", "Its runs, timed or not, include those on its pure end members."]}}